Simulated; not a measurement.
{"series": "W on Mg in MgZnO₂", "what_changes": "the dopant's concentration, and with it the shape of its ordered array", "about": "These values are gathered from the members' own records, and the series may have further members that aren't given here. A pair of members is compared in the methods that have both. The methods disagree on it if two put it in opposite orders, each by more than any stated margin, and it's otherwise too close to tell if one is within that margin. Signs are counted likewise. A percentage is null where the mean size is within the margin. Agreement between methods doesn't show that they're right.", "quantities": [{"quantity": "free electrons for each dopant, with holes negative", "methods_and_checks": ["Plane-wave PAW calculations in VASP 6.6.1 (our patched build) of ordered supercells with the undoped lattice, on r²SCAN's structures (with rVV10 in a layered host), with no spin–orbit coupling. Our own script unfolds their bands onto the host's."], "members": [{"member": "3.12% of the Mg sites (6.6×10²⁰ cm⁻³)", "note": "Another site or form lies close, and the other methods might prefer it. In r²SCAN, TASK and LAK it has a moment.", "r²SCAN": 1.0, "TASK": 1.0, "LAK": 1.0}, {"member": "6.25% of the Mg sites (1.3×10²¹ cm⁻³)", "note": "Another site or form lies close, and the other methods might prefer it. In HSE06, r²SCAN, TASK and LAK it has a moment. In HSE06, r²SCAN, TASK and LAK a band edge isn't well defined.", "HSE06": 0.0, "r²SCAN": 0.0, "TASK": 0.0, "LAK": 0.0}, {"member": "12.5% of the Mg sites (2.6×10²¹ cm⁻³)", "note": "Here the host is distorted throughout the cell, which changes its bands too. In HSE06, r²SCAN, TASK and LAK it has a moment. In HSE06, r²SCAN, TASK and LAK a band edge isn't well defined.", "HSE06": 0.0, "r²SCAN": 0.0, "TASK": 0.0, "LAK": 0.0}], "agreement": {"margin": 0.15, "all methods": {"on_each_member's_sign": {"agree": 1, "disagree": 0, "too_close_to_tell": 2}, "on_each_pair's_order": {"agree": 2, "disagree": 0, "too_close_to_tell": 1}}, "TASK against r²SCAN": {"on_each_member's_sign": {"agree": 1, "disagree": 0, "too_close_to_tell": 2}, "on_each_pair's_order": {"agree": 2, "disagree": 0, "too_close_to_tell": 1}, "mean_difference": 0.0, "mean_absolute_difference_as_percent_of_the_mean_size": 0.0, "mean_absolute_difference_in_changes_between_members_as_percent_of_their_mean_size": 0.0}, "LAK against r²SCAN": {"on_each_member's_sign": {"agree": 1, "disagree": 0, "too_close_to_tell": 2}, "on_each_pair's_order": {"agree": 2, "disagree": 0, "too_close_to_tell": 1}, "mean_difference": 0.0, "mean_absolute_difference_as_percent_of_the_mean_size": 0.0, "mean_absolute_difference_in_changes_between_members_as_percent_of_their_mean_size": 0.0}, "HSE06 against r²SCAN": {"on_each_member's_sign": {"agree": 0, "disagree": 0, "too_close_to_tell": 2}, "on_each_pair's_order": {"agree": 0, "disagree": 0, "too_close_to_tell": 1}, "mean_difference": 0.0, "mean_absolute_difference_as_percent_of_the_mean_size": null, "mean_absolute_difference_in_changes_between_members_as_percent_of_their_mean_size": null}}}, {"quantity": "the gap between the cell's own filled and empty bands, at the undoped lattice, in eV", "methods_and_checks": ["Plane-wave PAW calculations in VASP 6.6.1 (our patched build) of ordered supercells with the undoped lattice, on r²SCAN's structures (with rVV10 in a layered host), with no spin–orbit coupling. Our own script unfolds their bands onto the host's. It's over the k-points that were run, and counts the dopant's own bands. It's negative where they overlap, and isn't given where the carriers are clearly free or a band is partly filled."], "members": [{"member": "3.12% of the Mg sites (6.6×10²⁰ cm⁻³)", "note": "Another site or form lies close, and the other methods might prefer it. In r²SCAN, TASK and LAK it has a moment."}, {"member": "6.25% of the Mg sites (1.3×10²¹ cm⁻³)", "note": "Another site or form lies close, and the other methods might prefer it. In HSE06, r²SCAN, TASK and LAK it has a moment. In HSE06, r²SCAN, TASK and LAK a band edge isn't well defined.", "HSE06": 0.944, "r²SCAN": 0.566, "TASK": 0.936, "LAK": 0.578}, {"member": "12.5% of the Mg sites (2.6×10²¹ cm⁻³)", "note": "Here the host is distorted throughout the cell, which changes its bands too. In HSE06, r²SCAN, TASK and LAK it has a moment. In HSE06, r²SCAN, TASK and LAK a band edge isn't well defined.", "HSE06": 1.924, "r²SCAN": 1.107, "TASK": 1.684, "LAK": 1.36}], "agreement": {"margin": 0.01, "all methods": {"on_each_member's_sign": {"agree": 2, "disagree": 0}, "on_each_pair's_order": {"agree": 1, "disagree": 0}}, "r²SCAN against HSE06": {"on_each_member's_sign": {"agree": 2, "disagree": 0}, "on_each_pair's_order": {"agree": 1, "disagree": 0}, "mean_difference": -0.597, "mean_absolute_difference_as_percent_of_the_mean_size": 41.7, "mean_absolute_difference_in_changes_between_members_as_percent_of_their_mean_size": 44.8}, "TASK against HSE06": {"on_each_member's_sign": {"agree": 2, "disagree": 0}, "on_each_pair's_order": {"agree": 1, "disagree": 0}, "mean_difference": -0.124, "mean_absolute_difference_as_percent_of_the_mean_size": 8.6, "mean_absolute_difference_in_changes_between_members_as_percent_of_their_mean_size": 23.7}, "LAK against HSE06": {"on_each_member's_sign": {"agree": 2, "disagree": 0}, "on_each_pair's_order": {"agree": 1, "disagree": 0}, "mean_difference": -0.465, "mean_absolute_difference_as_percent_of_the_mean_size": 32.4, "mean_absolute_difference_in_changes_between_members_as_percent_of_their_mean_size": 20.2}}}, {"quantity": "the lattice's mean linear strain over the dopants' density, in Å³", "methods_and_checks": ["r²SCAN in VASP 6.6.1 (our patched build): the stress of an ordered supercell, relaxed at the undoped lattice, over the host's stiffness. Against measured lattices, for 17 dopants in Si, Ge, diamond, GaAs, GaSb and two oxides, the median error in the strain over the dopants' density was 0.25 Å³, or 9%, with every sign right, which passed our check. In those oxides, Nb's in SrTiO₃ was 1% too large, and Sn's in In₂O₃ 37% too small. It has no layered host."], "members": [{"member": "3.12% of the Mg sites (6.6×10²⁰ cm⁻³)", "note": "Another site or form lies close, and the other methods might prefer it. In r²SCAN, TASK and LAK it has a moment.", "r²SCAN": 3.83}, {"member": "6.25% of the Mg sites (1.3×10²¹ cm⁻³)", "note": "Another site or form lies close, and the other methods might prefer it. In HSE06, r²SCAN, TASK and LAK it has a moment. In HSE06, r²SCAN, TASK and LAK a band edge isn't well defined.", "r²SCAN": 3.06}, {"member": "12.5% of the Mg sites (2.6×10²¹ cm⁻³)", "note": "Here the host is distorted throughout the cell, which changes its bands too. In HSE06, r²SCAN, TASK and LAK it has a moment. In HSE06, r²SCAN, TASK and LAK a band edge isn't well defined.", "r²SCAN": 2.48}]}]}